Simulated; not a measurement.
{"formula": "Co3Si7", "space_group": "Im-3m", "property": "Bader charges", "method": {"name": "r²SCAN, with Bader's analysis of the density", "program": "our DFT code", "known_error": "In our tests on over 100 crystals, our DFT code's and VASP's mean charges of an element differed by 0.01 e in the median, and by about 0.3 e at most, in perchlorates, where our DFT code's match a calculation with all the electrons."}, "notes": ["Sites are numbered by element in the order of the structure's list, and are given only where an element's atoms differ by 0.05 e or more.", "A Bader charge is not an oxidation state: in a salt it's usually smaller, and in an alloy it also counts how the atoms share the space.", "Our own script averages the atoms' charges, and gives any maximum of the density on a bond between two like atoms of a non-metal or metalloid to those atoms.", "The remaining notes are on the crystal's structure and ground state.", "r²SCAN puts the magnetic metals Cr, Fe and Co too low in energy beside many of their compounds, so one that has been made can seem unstable, most of all where that element is among its competing phases.", "In an intermetallic compound, boride, carbide or silicide of a transition metal, the gap in r²SCAN can be too wide as well as too narrow."], "values": {"mean_charges_e": {"Co": -1.09, "Si": 0.47}, "charges_of_unlike_sites_e": {"Si1": 0.43, "Si2": 0.49}, "mean_basin_volumes_Å3": {"Co": 12.8, "Si": 12.2}}, "structure": {"cell": {"a": 7.91}, "sites": [["Co", "12e", 0.3428, 0, 0], ["Si", "12d", 0.25, 0, 0.5], ["Si", "16f", 0.1656, 0.1656, 0.1656]], "relaxed_in": "r²SCAN", "starting_structure": "a guess, made by putting other elements into a known structure and scaling its cell"}, "ground_state": {"method": "r²SCAN", "program": "our DFT code", "energy_above_hull_meV_per_atom": 125, "magnetic_order": "none"}, "run_times": {"this_property": ["Our DFT code, r²SCAN single point with Bader charges (20 atoms, 6×6×6 k-mesh): 67 s on 4 vCPUs (AMD EPYC)."]}}